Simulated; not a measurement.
{"formula": "Na4GeSe4·14H2O", "space_group": "C2", "property": "orbital make-up of the electronic states", "method": {"name": "r²SCAN+rVV10, with Löwdin's projections of the states", "program": "our DFT code", "known_error": "In our tests on 61 crystals, our DFT code and VASP agreed within 0.05 eV on a centre and 1 point on a share nine times in ten, but another choice of orbitals often changes a share by 10 to 60% of itself, and typically moves a centre by 0.1 eV, or by 0.3 for an early metal's d and 0.7 for a metal's p."}, "notes": ["Our DFT code projects the states on free atoms' orbitals, made orthogonal by Löwdin's method, and our own script averages over energy, so counts and shares are approximate.", "A shell's centre is the mean energy of the middle 80% of its filled states, over all its element's atoms, and its marks are the means around their 10% and 90% points. Its count includes its share of the bonds, so a formally empty shell has one too.", "Energies are from the valence-band top, and states are counted down to −12 eV, or −17 for Ge 4s. A shell may have gaps between its marks, so its centre is a mean and needn't be a level. Weight in a distant band can pull a mark far out, and the centre too.", "The shares of the highest filled and the lowest empty state are means over any states that are degenerate with them. Those within 0.3 eV can differ, since a flatter band nearby can outweigh that state.", "The rest of the states lies in shells that aren't named, such as most elements' outer s, or in no orbital, as between the atoms. Most metals' empty p shells aren't projected on, so their neighbours' counts and shares take in part of that weight.", "These states are calculated without spin–orbit coupling, which would split Se 4p.", "The remaining notes are on the crystal's structure and ground state.", "The gap in r²SCAN+rVV10 is typically 20 to 30% too narrow, by our tests."], "caution": "Some of these results are doubtful; see the notes after them.", "structure": {"cell": {"a": 12.746, "b": 10.877, "c": 8.041, "beta": 107.72}, "sites": [["Na", "4c", 0.1445, 0, 0.5897], ["Na", "4c", 0.166, 0.7046, 0.3214], ["Ge", "2a", 0, 0.2848, 0], ["O", "4c", 0.0072, 0.9771, 0.3068], ["O", "4c", 0.0298, 0.7165, 0.8161], ["O", "4c", 0.141, 0.2142, 0.5533], ["O", "4c", 0.1416, 0.7853, 0.5787], ["O", "4c", 0.171, 0.849, 0.093], ["O", "4c", 0.187, 0.5084, 0.4781], ["O", "4c", 0.2227, 0.563, 0.1416], ["H", "4c", 0.0102, 0.8958, 0.2602], ["H", "4c", 0.0386, 0.0326, 0.2378], ["H", "4c", 0.0404, 0.6271, 0.8296], ["H", "4c", 0.0823, 0.753, 0.9201], ["H", "4c", 0.091, 0.7561, 0.6401], ["H", "4c", 0.1033, 0.2701, 0.6119], ["H", "4c", 0.1139, 0.2338, 0.4296], ["H", "4c", 0.1213, 0.4666, 0.4026], ["H", "4c", 0.1514, 0.9364, 0.0845], ["H", "4c", 0.1692, 0.5102, 0.06], ["H", "4c", 0.1805, 0.5014, 0.5943], ["H", "4c", 0.213, 0.759, 0.6594], ["H", "4c", 0.2347, 0.0978, 0.9306], ["H", "4c", 0.2481, 0.8494, 0.095], ["Se", "4c", 0.0484, 0.4107, 0.7946], ["Se", "4c", 0.1504, 0.1592, 0.1377]], "relaxed_in": "r²SCAN+rVV10", "starting_structure": "a calculated one from the Materials Project"}, "values": {"filled_shells": {"Ge 4s": {"electrons_per_atom": 1.2, "centre_eV": -8.92, "lower_mark_eV": -12.8, "upper_mark_eV": -6.1}, "Ge 4p": {"electrons_per_atom": 2.3, "centre_eV": -4.68, "lower_mark_eV": -11.6, "upper_mark_eV": -2.4}, "O 2p": {"electrons_per_atom": 5.0, "centre_eV": -5.01, "lower_mark_eV": -8.5, "upper_mark_eV": -2.6}, "H 1s": {"electrons_per_atom": 0.4, "centre_eV": -7.84, "lower_mark_eV": -8.9, "upper_mark_eV": -4.1}, "Se 4p": {"electrons_per_atom": 4.8, "centre_eV": -0.92, "lower_mark_eV": -3.6, "upper_mark_eV": -0.1}}, "shares_within_0.3_eV_of_the_valence_band_top_percent": {"Se 4p": 89, "O 2p": 7, "H 1s": 3, "the rest": 1}, "shares_within_0.3_eV_of_the_conduction_band_bottom_percent": {"Se 4p": 44, "Ge 4s": 27, "H 1s": 10, "O 2p": 3, "Ge 4p": 1, "the rest": 15}, "shares_of_the_highest_filled_state_percent": {"Se 4p": 89, "O 2p": 7, "H 1s": 2, "the rest": 1}, "shares_of_the_lowest_empty_state_percent": {"Se 4p": 38, "Ge 4s": 25, "H 1s": 12, "O 2p": 3, "the rest": 21}}, "ground_state": {"method": "r²SCAN+rVV10", "program": "our DFT code", "energy_above_hull_meV_per_atom": 0, "magnetic_order": "none"}, "notes_on_the_results": {"notes": ["What a shell has below the lowest energy that is counted, as in the 2s bands of N, O and F, is left out, so its count can be short. That limit may run through a band here, so the marks and centres of Ge 4p may depend on it."]}, "run_times": {"this_property": ["Our DFT code, r²SCAN+rVV10 single point with density of states (51 atoms, 36 k-points, 392-point k-mesh for the density of states): 2.6 min on 16 vCPUs (AMD EPYC)."]}}